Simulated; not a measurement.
{"material": "amorphous SiO₂/largely crystalline HfO₂ with an oxide layer of 75% Ce and 25% Dy", "family": "dipole layers between amorphous silica and largely crystalline hafnia", "design": {"dopant": "Ce", "codopant": "Dy", "share": 25}, "added_cations_1e14_per_cm2": {"Ce": 5.44, "Dy": 1.81}, "method": "Learned potentials made this structure. NEP89 quenched the two films, and PET-MAD relaxed them, and then, with every mass set to 25 u, melted the middle of the stack at 5000 K, held it at 3200 K for 4.5 ps, cooled it to 1400 K in 9 ps and then to 100 K, and relaxed it. r²SCAN in our DFT code at 500 eV (PAW, Γ point, dipole correction) then relaxed it for up to 12 steps, towards 0.12 eV/Å. Atoms tagged 0 stayed where the potentials put them, and those tagged 2 moved as one body. The undoped stacks' and crystalline oxides' values were calculated beforehand in our DFT code, with the same PAW files. A threshold shift is the vacuum step of a blank, which is the same stack with a layer of HfO₂, less this stack's. The learned potential is poor for open 4f shells, so it melted Y in place of Dy, and only the DFT relaxation tells the two apart. There Dy is trivalent, with its 4f electrons held in the core, so their levels are left out of the gap.", "check_against_measurements": "This method missed its check: for six elements, differences between mean shifts were 0.32 V off, where 0.25 was allowed and predicting no change gives 0.44. That supports a large change's direction, and not its size. The other quantities are unchecked. No measured shift was compared for Ce. Measured with Dy alone, in other stacks: about −0.25 V from a 1 nm cap, of which an unknown share reached the interface (Van Elshocht et al., Journal of Vacuum Science and Technology B 27, 209, 2009).", "limits": "There is no silicon channel, gate metal or fixed charge, and the layer was put at the interface by hand. The potentials have no explicit long-range electrostatics. PET-MAD's energies favour large dipoles more than r²SCAN's do, so it probably exaggerates differences between layers. The slab's free faces can set its gap. The melt's height is fixed by an assumed volume for each oxide, which the added thickness mostly repeats.", "note": "This is one small glass. Its step scatters from glass to glass by 0.6 to 1.2 V, depending on the layer, so only the mean of many is a prediction. A state's shares are as our DFT code divides it among the atoms, and another division would give other shares.", "caution": "Some of these results are doubtful; see the notes after them.", "zero_of_the_shifts": "The blank only adds HfO₂ to HfO₂, which should shift nothing, yet its vacuum step lies 0.26 ± 0.05 V from that of the stack with no layer, for an unknown cause. So the zero of these shifts is unsure by about that much, and those from the blank were mostly more negative than the measured ones.", "threshold_shift_of_all_cells_V": {"mean": -0.391, "standard_error": 0.057, "cells": 126, "mean_from_the_stack_with_no_layer": -0.13}, "left_out_of_the_mean_because": "the gap was under 0.2 eV", "r2SCAN": {"vacuum_step_hafnia_less_silica_eV": 0.356, "slab_gap_eV": 0.069, "highest_filled_state_shares": {"O": 0.95, "Si": 0.0, "Hf": 0.04, "Ce": 0.0, "Dy": 0.0}, "lowest_empty_state_shares": {"O": 0.04, "Si": 0.0, "Hf": 0.0, "Ce": 0.96, "Dy": 0.0}, "threshold_shift_V": -1.622, "largest_force_left_eV_per_angstrom": 0.105, "dopants": {"Ce": {"effective_coordination_number": 5.1, "oxygen_bond_angstrom": 2.243, "share_of_its_oxygens_on_Si": 0.35, "share_of_its_oxygens_on_Hf": 0.77}, "Dy": {"effective_coordination_number": 6.65, "oxygen_bond_angstrom": 2.334, "share_of_its_oxygens_on_Si": 0.31, "share_of_its_oxygens_on_Hf": 0.62}}, "Si_O_Si_bridges": 39, "oxygens_on_one_Si": 18, "O_O_bonds": 0}, "structure_from_the_learned_potentials": {"cell_angstrom": [10.5, 10.5, 29.0], "elements": "O O Si O O O O O O Si Si O Si Si Si O O O Si O O O Si O O O Si Si O O Si O O O Si O Si O O Si O O O O O Si O Si O Si Si O O Si Si Si O O O O O Si O O O O Si Si O O O O Hf O O Hf Hf O O Hf O O O Hf O O O O O O O O O Hf O O O Hf Hf O O Hf O Hf O O Hf O Hf O Hf O O O Hf O Hf Hf O O O O O Hf Hf O Hf Hf Hf Hf O O O O O O Hf O O O O Hf O O Ce Dy O Dy O O O O O Ce Ce Ce O O Ce O O O O O Ce O O", "tags": "01111011100000101111101111100001011011100010001001100011011011101101010121122121111122211211222211222111122221212111122222112112111111221122222211111111111111111111111", "positions_angstrom": [[4.499, 5.243, 7.837], [2.552, 3.228, 9.059], [5.474, 5.45, 13.733], [4.822, 7.946, 10.42], [2.666, 8.898, 11.769], [5.368, 9.921, 7.666], [5.921, 4.207, 12.694], [9.112, 2.363, 11.926], [7.412, 9.914, 11.049], [0.792, 3.009, 8.487], [7.914, 2.068, 6.213], [8.447, 5.785, 8.346], [2.76, 0.124, 5.472], [0.438, 2.083, 5.702], [7.92, 5.994, 9.895], [2.792, 8.955, 5.059], [0.503, 5.891, 17.564], [1.867, 6.139, 13.161], [0.635, 5.19, 13.582], [10.0, 9.617, 10.674], [0.641, 2.671, 16.649], [0.823, 3.657, 5.318], [3.91, 9.193, 10.816], [6.022, 1.032, 9.614], [8.795, 8.567, 12.752], [8.532, 4.699, 10.628], [3.822, 4.309, 9.177], [3.788, 9.513, 7.86], [1.086, 4.467, 7.768], [6.609, 2.054, 5.208], [2.963, 7.455, 5.89], [6.332, 5.936, 10.244], [4.731, 3.863, 5.582], [6.433, 6.449, 19.016], [4.911, 6.407, 10.885], [4.02, 1.155, 5.054], [9.746, 9.312, 13.841], [2.206, 1.163, 13.267], [8.425, 7.469, 10.369], [8.201, 5.135, 6.889], [9.337, 1.757, 5.46], [6.716, 5.608, 6.32], [0.01, 4.608, 12.188], [8.079, 3.522, 6.917], [2.84, 0.066, 7.092], [6.01, 0.874, 8.082], [4.979, 3.492, 10.082], [5.057, 2.26, 5.74], [9.622, 5.495, 6.119], [9.635, 3.666, 11.201], [5.2, 3.164, 11.66], [3.342, 8.028, 7.367], [1.396, 0.926, 5.012], [5.08, 5.308, 6.307], [3.601, 1.984, 13.728], [6.204, 0.446, 11.075], [7.493, 1.018, 7.403], [5.135, 1.801, 14.221], [4.411, 5.056, 14.954], [1.676, 6.366, 5.907], [7.393, 0.044, 14.217], [8.648, 8.855, 11.176], [10.439, 2.988, 9.832], [4.261, 6.503, 5.509], [3.348, 9.786, 9.414], [4.828, 10.287, 11.58], [0.707, 5.04, 6.256], [10.412, 10.322, 16.997], [0.707, 1.94, 7.284], [3.664, 5.579, 10.233], [5.08, 1.998, 7.353], [6.275, 1.897, 11.813], [9.073, 4.702, 22.449], [3.013, 0.538, 17.951], [5.574, 3.838, 17.809], [3.821, 2.115, 23.554], [7.321, 2.116, 23.556], [0.288, 0.442, 18.504], [5.57, 6.064, 23.929], [9.777, 7.061, 16.421], [0.049, 8.754, 17.543], [5.667, 9.927, 20.424], [7.275, 9.932, 18.434], [0.302, 9.085, 19.671], [0.317, 8.838, 22.173], [9.074, 3.26, 23.978], [3.821, 8.838, 22.17], [3.906, 8.672, 18.962], [10.029, 0.419, 13.547], [3.825, 6.116, 21.971], [3.719, 5.89, 18.072], [5.408, 8.16, 16.438], [7.316, 8.836, 22.171], [9.066, 9.95, 22.456], [7.319, 6.118, 21.971], [9.067, 0.816, 23.928], [2.777, 2.171, 19.959], [0.335, 5.538, 19.62], [5.569, 9.954, 22.459], [7.326, 3.587, 22.162], [2.07, 3.257, 23.972], [1.492, 2.12, 18.442], [8.107, 4.861, 17.505], [2.48, 7.938, 13.732], [8.965, 4.904, 20.325], [0.322, 6.118, 21.969], [5.574, 4.704, 22.447], [5.57, 0.819, 23.935], [0.318, 7.361, 23.559], [7.973, 7.496, 17.058], [3.82, 7.362, 23.559], [1.318, 3.945, 14.378], [9.065, 8.506, 23.983], [5.493, 4.571, 20.385], [0.825, 1.923, 14.816], [5.356, 0.465, 16.664], [3.444, 6.886, 19.76], [0.32, 2.114, 23.553], [2.069, 6.062, 23.925], [3.824, 3.586, 22.161], [2.07, 0.815, 23.926], [0.317, 0.867, 21.969], [9.546, 7.39, 19.626], [7.254, 4.501, 19.347], [7.316, 7.362, 23.56], [9.359, 8.793, 15.294], [5.013, 2.328, 16.304], [2.069, 9.949, 22.454], [7.077, 0.867, 19.797], [4.067, 3.61, 19.332], [3.057, 3.322, 17.57], [7.899, 2.544, 19.04], [5.273, 1.793, 19.526], [9.011, 0.564, 16.657], [3.827, 0.867, 21.972], [2.069, 8.505, 23.982], [3.802, 0.234, 19.77], [4.796, 6.448, 12.542], [7.317, 0.868, 21.972], [0.322, 3.587, 22.158], [5.566, 8.508, 23.988], [2.073, 4.701, 22.447], [9.07, 6.064, 23.927], [5.572, 3.262, 23.974], [8.911, 2.938, 16.988], [6.126, 6.077, 16.702], [0.758, 8.829, 13.433], [7.175, 9.574, 16.231], [3.611, 9.359, 14.549], [3.757, 2.814, 12.313], [3.05, 2.361, 15.226], [10.228, 5.98, 14.727], [6.987, 2.661, 15.847], [2.426, 5.14, 16.26], [7.696, 1.918, 13.799], [1.001, 0.12, 11.73], [1.998, 9.959, 20.399], [2.35, 7.26, 15.692], [7.529, 8.084, 19.618], [1.557, 7.38, 19.729], [8.992, 9.893, 20.359], [9.447, 2.745, 14.798], [1.05, 0.143, 15.896], [2.341, 4.952, 20.22], [3.665, 9.289, 16.631], [6.704, 6.027, 14.542], [0.294, 3.581, 19.01]]}, "structure_after_r2SCAN": {"cell_angstrom": [10.5, 10.5, 29.0], "elements": "O O Si O O O O O O Si Si O Si Si Si O O O Si O O O Si O O O Si Si O O Si O O O Si O Si O O Si O O O O O Si O Si O Si Si O O Si Si Si O O O O O Si O O O O Si Si O O O O Hf O O Hf Hf O O Hf O O O Hf O O O O O O O O O Hf O O O Hf Hf O O Hf O Hf O O Hf O Hf O Hf O O O Hf O Hf Hf O O O O O Hf Hf O Hf Hf Hf Hf O O O O O O Hf O O O O Hf O O Ce Dy O Dy O O O O O Ce Ce Ce O O Ce O O O O O Ce O O", "tags": "01111011100000101111101111100001011011100010001001100011011011101101010121122121111122211211222211222111122221212111122222112112111111221122222211111111111111111111111", "positions_angstrom": [[4.499, 5.243, 7.837], [2.542, 3.201, 9.037], [5.546, 5.308, 13.666], [4.927, 7.817, 10.337], [2.798, 8.66, 11.705], [5.368, 9.921, 7.666], [5.923, 4.143, 12.549], [9.025, 2.171, 11.829], [7.555, 9.856, 11.131], [0.792, 3.009, 8.487], [7.914, 2.068, 6.213], [8.447, 5.785, 8.346], [2.76, 0.124, 5.472], [0.438, 2.083, 5.702], [7.927, 5.886, 9.896], [2.792, 8.955, 5.059], [0.731, 5.456, 17.458], [1.935, 5.825, 12.965], [0.755, 4.881, 13.512], [10.096, 9.4, 10.631], [0.887, 2.322, 16.579], [0.823, 3.657, 5.318], [4.035, 9.058, 10.773], [6.1, 0.909, 9.613], [8.934, 8.262, 12.69], [8.572, 4.611, 10.622], [3.839, 4.243, 9.164], [3.788, 9.513, 7.86], [1.086, 4.467, 7.768], [6.609, 2.054, 5.208], [2.963, 7.455, 5.89], [6.348, 5.766, 10.245], [4.731, 3.863, 5.582], [6.61, 6.03, 18.926], [4.955, 6.293, 10.879], [4.02, 1.155, 5.054], [9.888, 8.986, 13.785], [2.415, 0.818, 13.189], [8.364, 7.386, 10.323], [8.201, 5.135, 6.889], [9.337, 1.757, 5.46], [6.716, 5.608, 6.32], [0.054, 4.285, 12.174], [8.079, 3.522, 6.917], [2.84, 0.066, 7.092], [6.01, 0.874, 8.082], [4.987, 3.354, 10.012], [5.057, 2.26, 5.74], [9.622, 5.495, 6.119], [9.601, 3.48, 11.162], [5.265, 3.025, 11.588], [3.342, 8.028, 7.367], [1.396, 0.926, 5.012], [5.08, 5.308, 6.307], [3.8, 1.669, 13.653], [6.307, 0.34, 11.071], [7.493, 1.018, 7.403], [5.313, 1.394, 14.137], [4.511, 4.855, 14.868], [1.676, 6.366, 5.907], [7.663, -0.392, 14.159], [8.715, 8.703, 11.167], [10.394, 2.902, 9.775], [4.261, 6.503, 5.509], [3.392, 9.728, 9.434], [4.943, 10.135, 11.557], [0.707, 5.04, 6.256], [10.618, 9.934, 16.892], [0.707, 1.94, 7.284], [3.693, 5.473, 10.258], [5.08, 1.998, 7.353], [6.365, 1.796, 11.787], [9.306, 4.248, 22.342], [3.229, 0.095, 17.853], [5.773, 3.422, 17.726], [4.055, 1.661, 23.447], [7.555, 1.662, 23.449], [0.498, 0.041, 18.403], [5.804, 5.61, 23.822], [9.999, 6.684, 16.368], [0.306, 8.367, 17.435], [5.926, 9.475, 20.311], [7.519, 9.518, 18.326], [0.535, 8.659, 19.574], [0.551, 8.384, 22.066], [9.308, 2.806, 23.871], [4.054, 8.384, 22.063], [4.141, 8.23, 18.896], [10.197, 0.091, 13.406], [4.059, 5.662, 21.864], [3.916, 5.553, 17.881], [5.616, 7.739, 16.403], [7.549, 8.382, 22.064], [9.299, 9.496, 22.349], [7.553, 5.664, 21.864], [9.3, 0.362, 23.821], [2.982, 1.7, 19.895], [0.556, 5.108, 19.536], [5.802, 9.5, 22.352], [7.559, 3.134, 22.055], [2.304, 2.803, 23.865], [1.719, 1.695, 18.38], [8.305, 4.455, 17.424], [2.657, 7.539, 13.65], [9.186, 4.484, 20.213], [0.555, 5.664, 21.862], [5.807, 4.25, 22.34], [5.804, 0.365, 23.828], [0.552, 6.907, 23.452], [8.178, 7.086, 16.982], [4.053, 6.908, 23.452], [1.49, 3.657, 14.3], [9.299, 8.052, 23.876], [5.712, 4.14, 20.286], [1.045, 1.626, 14.762], [5.563, 0.029, 16.564], [3.679, 6.433, 19.665], [0.553, 1.66, 23.446], [2.303, 5.608, 23.818], [4.057, 3.132, 22.054], [2.303, 0.361, 23.819], [0.551, 0.413, 21.862], [9.794, 6.957, 19.464], [7.472, 4.082, 19.266], [7.55, 6.908, 23.453], [9.586, 8.43, 15.237], [5.215, 1.889, 16.259], [2.303, 9.495, 22.347], [7.325, 0.423, 19.71], [4.311, 3.105, 19.294], [3.293, 2.877, 17.528], [8.091, 2.123, 18.942], [5.494, 1.333, 19.42], [9.213, 0.185, 16.574], [4.061, 0.413, 21.864], [2.303, 8.051, 23.874], [4.032, -0.237, 19.68], [4.804, 6.386, 12.548], [7.55, 0.414, 21.865], [0.555, 3.133, 22.052], [5.8, 8.055, 23.881], [2.307, 4.247, 22.34], [9.303, 5.61, 23.82], [5.806, 2.808, 23.867], [9.133, 2.535, 16.93], [6.307, 5.663, 16.639], [0.915, 8.526, 13.316], [7.364, 9.134, 16.154], [3.808, 8.921, 14.462], [3.878, 2.572, 12.285], [3.246, 2.089, 15.135], [10.34, 5.643, 14.648], [7.165, 2.278, 15.756], [2.614, 4.725, 16.24], [7.878, 1.522, 13.753], [1.16, -0.271, 11.74], [2.226, 9.512, 20.288], [2.414, 6.886, 15.554], [7.75, 7.652, 19.508], [1.801, 6.943, 19.628], [9.206, 9.448, 20.242], [9.66, 2.365, 14.723], [1.223, -0.204, 15.769], [2.596, 4.508, 20.08], [3.835, 8.819, 16.57], [6.821, 5.814, 14.445], [0.503, 3.158, 18.914]]}, "notes_on_the_results": {"known_limit": "Where our DFT code holds a lanthanide's 4f shell in the core, it uses pslibrary's PAW files with an added f projector. That projector was set by agreement with VASP, so a repeat in VASP isn't wholly independent. "}, "run_times": ["melt and quench of 2 cells with the learned potential PET-MAD, 64 runs (167 atoms): 2,269 to 6,037 s each on 4 vCPUs (AMD EPYC, Intel Xeon).", "r²SCAN relaxation in our DFT code, 127 runs (167 atoms): 453 to 4,989 s each on 16 vCPUs (AMD EPYC, Intel Xeon).", "HSE06 single point in our DFT code, 4 runs (167 atoms): 740 to 1,771 s each on 16 vCPUs (Intel Xeon).", "r²SCAN relaxation in our DFT code, with no result as it passed its time limit: 21,604 s on 16 vCPUs (Intel Xeon)."]}